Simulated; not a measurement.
{"formula": "CuCdAlTe3", "space_group": "Cm", "property": "effective masses", "method": {"name": "r²SCAN+rVV10 without spin–orbit coupling or phonons, as the bare bands' conductivity masses, averaged over each edge's carriers at 300 K", "program": "The DFT code and BoltzTraP2 26.3.1", "known_error": "In our tests against HSE06 with spin–orbit coupling, r²SCAN's mean masses were 8% off for the electrons of 12 semiconductors and 13% off for the holes of nine, which were mostly too light."}, "notes": ["A carrier's mass is the harmonic mean over directions.", "The distance to the next band is the least at one k-point, among the states within 0.1 eV of the edge.", "Spin–orbit coupling on its heavy atoms can change the masses markedly.", "The remaining notes are on the crystal's structure and ground state.", "r²SCAN+rVV10 puts Cu's and Ag's filled d levels too high, so such a compound's gap is typically 0.6 to 1.1 eV too narrow, and can close."], "values": {"electron_mass_mₑ": 0.14, "electron_masses_by_direction_mₑ": {"along b": 0.12, "at 24° from c": 0.15, "at 24° from the normal to the bc plane": 0.18}, "electron_density_of_states_mass_mₑ": 0.13, "effective_density_of_conduction_states_at_300_K_per_cm3": 1.2e+18, "conduction_bottom_at": "Γ", "distance_to_the_next_conduction_band_eV": 0.9, "hole_mass_mₑ": 0.45, "hole_masses_by_direction_mₑ": {"along b": 0.19, "at 4° from c": 0.83, "at 4° from the normal to the bc plane": 24}, "hole_density_of_states_mass_mₑ": 1.2, "effective_density_of_valence_states_at_300_K_per_cm3": 3.3e+19, "valence_top_at": "Γ", "distance_to_the_next_valence_band_eV": 0.2}, "structure": {"cell": {"a": 14.452, "b": 4.341, "c": 6.212, "beta": 115.34}, "sites": [["Cu", "2a", 0, 0, 0], ["Cd", "2a", 0.3327, 0, 0.3168], ["Al", "2a", 0.6598, 0, 0.6341], ["Te", "2a", 0.1513, 0, 0.8802], ["Te", "2a", 0.5046, 0, 0.2199], ["Te", "2a", 0.8348, 0, 0.606]], "relaxed_in": "r²SCAN+rVV10", "starting_structure": "a calculated one, made by putting other elements into a structure from the Materials Project or the Crystallography Open Database and relaxing it with the learned potential PET-OMat"}, "ground_state": {"method": "r²SCAN+rVV10", "program": "dft", "energy_above_hull_meV_per_atom": 16, "magnetic_order": "none"}, "run_times": {"this_property": ["r²SCAN+rVV10 single point with band energies (6 atoms, 135 k-points, bands at 94 k-points): 29 s on 4 vCPUs (AMD EPYC).", "r²SCAN+rVV10 single point with band energies, 4 runs (6 atoms, 135 k-points): from 19 s to 37 s (both of those: bands at 320 k-points) on 16 vCPUs, summing to 1.7 min.", "BoltzTraP2, band interpolation and Boltzmann transport (6 atoms, 4 bands, 588 irreducible k-points): 6 s on 4 vCPUs (AMD EPYC).", "Together these used 30 vCPU-minutes."]}}